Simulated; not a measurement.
{"formula": "Sr3Ta2MoO9", "space_group": "P-3m1", "property": "a calculation that gave no result", "of": {"calculation": "magnetocrystalline anisotropy", "settings": {"functional": "r2SCAN", "self-consistent": false}}, "method": {"name": "magnetocrystalline anisotropy, for the crystal as relaxed in r²SCAN+U (U = 2.7 eV on Mo)", "program": "dft"}, "notes": ["The remaining notes are on the crystal's structure and ground state.", "r²SCAN+U can choose the wrong magnetic order, or give one to a crystal that really has none."], "caution": "The crystal's structure or ground state is in some doubt; see the notes after the results.", "structure": {"cell": {"a": 5.712, "c": 7.02}, "sites": [["Sr", "1a", 0, 0, 0], ["Sr", "2d", "1/3", "2/3", 0.3404], ["Ta", "2d", "1/3", "2/3", 0.8318], ["Mo", "1b", 0, 0, 0.5], ["O", "3e", 0.5, 0, 0], ["O", "6i", 0.1702, 0.8298, 0.6741]], "relaxed_in": "r²SCAN+U (U = 2.7 eV on Mo)", "starting_structure": "a calculated one from the Alexandria database"}, "ground_state": {"method": "r²SCAN+U", "program": "dft", "energy_above_hull_meV_per_atom": 84, "magnetic_order": "ferromagnetic"}, "notes_on_the_results": {"notes": ["The anisotropy is not settled, since the spins' response to spin–orbit coupling could not be solved.", "The remaining notes are on the crystal's structure and ground state.", "The lowest calculated mixture of competing phases rests on the fitted energy of Mo, with which that metal's compounds are usually off by 0.1 eV for each of its atoms, and seldom by over 0.3. Alloys and other metal-rich compounds of Mo are left out in r²SCAN+U, and one of them might lower the mixture.", "The Mo ions lie on a symmetry axis and, by a rough count from the net moment, may have their d level partly filled, and no run started from a Jahn–Teller distortion that alternates from ion to ion. So r²SCAN+U could have missed a gap that needs such a distortion, or an order of the orbitals or charges.", "The ground state's Fermi level lies about 0.9 eV above a gap of about 1.1 eV, with 1 electron between them for every 15 atoms.", "The crystal comes out as a metal with its U, which suits insulators: a U favours moments, and an order of charges or orbitals that would open a gap can be missed."]}, "run_times": {"this_calculation": ["r²SCAN single point with force-theorem magnetic anisotropy, stopped by an error (15 atoms, 243 k-points, spin-polarised): 40 s on 16 vCPUs (AMD EPYC)."]}}